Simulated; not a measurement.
{"subject": "A step of wet etching: the Si–O bond of Si(OH)₃–OB(OH)₃⁻, attacked in water by water, with 3 further water molecules", "context": "The cluster is a free molecule that stands for one site of borosilicate glass, with no lattice to hold it. The etchant is met in rinses and every aqueous bath. Clusters and etchants are crossed systematically, so this needn't be a workable etch, and one step's rate isn't a film's etch rate.", "cluster_smiles": "O[B-](O)(O)[O:2][Si:1](O)(O)O", "etchant_smiles": "[OH2:3]", "numbered_atoms": "1 is the centre, 2 leaves it, and 3 or an atom like it attacks. Protons on N, O, S and halogens are free to move, so the names are of the starting forms.", "total_charge": -1, "method": {"search": "A learned potential (OrbMol-v2), with a correction for the solvent that we fitted to DFT, searched at random for the complexes, intermediates and saddles, with protons passing directly or by way of the other molecules. It kept only paths on which the named etchant breaks the named bond, though a water may bind the centre too, and which leave the cluster's other bonds whole. So an attack by another of the molecules, on another bond or on a capping group may be faster. Most of that search ran on a quicker network that we taught to copy the potential, which then refined the lowest. All structures are closed shells, so no path by way of radicals, or of the solid's own electrons and holes, was searched.", "structures_and_vibrations": "B3LYP-D4 in PySCF, in a C-PCM continuum of water with SMD's radii (but at least 2 Å for metals), then converged the lowest candidates, followed each saddle downhill to both its ends by relaxations in short steps, and gave the vibrations, by differences of its forces. Its basis is def2-SVP on H to F, and def2-TZVP on heavier atoms without the main groups' f functions, with diffuse functions on N, chalcogens and halogens. Every structure, vibration and energy here is from DFT or beyond. ", "energies": "Final energies are single points by PySCF, in the def2-TZVPD basis with density fitting, in SMD's continuum of water at 25 °C, with SMD18's radii for Br and I and at least 2 Å for each metal. Elements past Kr have def2's scalar-relativistic core potentials, and there is no other relativity, no spin–orbit coupling and no counterpoise correction. The second continuum is C-PCM, with 1.2 times the van der Waals radii (1.32 Å for H, and at least 2.4 Å for metals) and no surface tensions. The values in a vacuum are on the same structures. There most ions with two or more negative charges don't bind their last electrons, which only the basis holds in. CCSD(T) is a composite estimate of its basis limit in a vacuum, with ωB97M-V's solvation energy added: Hartree–Fock in quadruple zeta, MP2's correlation extrapolated from triple and quadruple zeta (both by PySCF), and Psi4's DLPNO-CCSD(T) less its local MP2 in triple zeta, with its normal cut-offs, but for a tight one on pairs and looser ones on triples. The bases are jun-cc-pV(n+d)Z for H, B to F and Al to Cl, cc-pwCVnZ for the d block, and aug-cc-pwCVnZ less its highest diffuse shell for the heavier p block, with core potentials from Cu on. The d block's outer cores and the heavier p block's d shells are correlated, and other cores are frozen. On 14 small reactions of ours, the local approximation was 0.014 eV (0.6% of their mean size) from canonical CCSD(T) on average, and at most 0.04 eV (3%), and bound every complex a little too weakly.", "charges_and_bond_orders": "Charges, Wiberg's bond orders (both in intrinsic atomic orbitals) and frontier levels are ωB97M-V's in SMD. Atoms are numbered by their lines in that point's own structure, and angles are in degrees.", "free_energies": "A free energy adds to each method's energy the zero-point and thermal terms of a rigid rotor and harmonic oscillator, with Grimme's free-rotor entropy for soft modes, at 1 mol/L. Each state is the lowest arrangement that was found for it, with no symmetry number or entropy of conformers, so values are for one bond. Changes of conformer and of hydrogen bonds, the moves of protons away from an intermediate's centre or within the reactants' and products' complexes, and a metal's uptake of water are all taken to be fast.", "barriers_and_rates": "The barrier is the largest rise in free energy along the path, from the separate reactants, their complex, or any intermediate that is reached before that rise's top. B3LYP-D4, with estimated thermal terms, judges which minima off the path are so reached. But where such a minimum seemed deep enough to raise the barrier, and its way in lay within about 30 kJ/mol of that top, ωB97M-V at 25 °C settles it for all methods. Every method's barrier is along the path that is lowest by ωB97M-V, which needn't be its own lowest. Rates are Eyring's, with no tunnelling or recrossing. The continuum is that of pure water at 25 °C at every temperature, which is a rough stand-in for a hot or concentrated bath, and its own entropy is counted in the energy. Bringing molecules together costs a gas's entropy here, so a barrier from the separate reactants probably grows too fast with temperature, by roughly 15 kJ/mol in 100 K, and these rates give no reliable activation energy."}, "known_errors": "These calculations missed their check against measurements, in every method. On 31 measured rates of molecules in water, ωB97M-V's barriers are 13 kJ/mol (17%) off on average, which is over a hundredfold in rate. It orders 49 of 53 clearly different pairs of molecules' rates rightly, but its differences are about as far off as the measured ones are large. Against 19 etch rates of Si, Ge and their compounds, each taken as one site's barrier, it's 27 kJ/mol (30%) off, and orders only 16 of 21 clear pairs rightly, so it doesn't predict selectivities. Its 22 activation energies are 30 kJ/mol (51%) too low on average. No molecule tested an oxidation, fluoride's attack on Si, or any bond of Si or Ge but Si–O, and nothing tested HfO₂, ZrO₂, a low-k film or any III–V compound but AlN. For Si–O bonds, ωB97M-V's barriers are 13 kJ/mol (19%) too high on average for four methylsiloxanes with H₃O⁺ and OH⁻, but 30 (30%) too low against six etch rates of silica. In our own tests, three new searches in place of the one, with an earlier and less thorough way of following them up, moved 102 barriers by 4 kJ/mol (6%) on average, 13 of them by over 10, and by at most 26. Converging and vibrating the structures again in a triple-zeta basis on every atom moved 21 smaller cases' barriers by 1.2 kJ/mol (1.4%) on average, and by at most 4. The forces leave out the grid's response. Adding it, on a finer grid, moved 34 structures' free energies by 0.3 kJ/mol on average (0.4% of a typical barrier), and by at most 3.", "separate_reactants": {"about": "The zero of every level is the cluster alone at 1 mol/L, and the etchant together with its waters at 13.8 mol/L, which is pure water's 55.3 shared among such clusters, each in the continuum.", "cluster": {"centre": "Si6", "centre's_charge": 1.94, "centre's_neighbours": [{"atoms": "Si6–O5", "group": "O(B), which leaves", "length_ang": 1.614, "bond_order": 0.78, "charge": -0.95, "hydrogen_bonds_accepted": 0}, {"atoms": "Si6–O7", "group": "OH", "length_ang": 1.648, "bond_order": 0.73, "charge": -0.95, "hydrogen_bonds_accepted": 0, "angle_from_the_leaving_atom": 108}, {"atoms": "Si6–O8", "group": "OH", "length_ang": 1.643, "bond_order": 0.74, "charge": -0.92, "hydrogen_bonds_accepted": 0, "angle_from_the_leaving_atom": 112}, {"atoms": "Si6–O9", "group": "OH", "length_ang": 1.647, "bond_order": 0.72, "charge": -0.92, "hydrogen_bonds_accepted": 0, "angle_from_the_leaving_atom": 114}], "highest_filled_eV": -10.25, "lowest_empty_eV": 0.654}, "etchant_with_its_waters": {"molecules": "4 H₂O", "highest_filled_eV": -11.552}}, "mechanism": "associative: the centre takes a new group, and the bond breaks afterwards", "lowest_path_found": [{"point": "the reactants' complex", "molecules": "BSiH₆O₇⁻ + 4 H₂O", "free_energy_at_25_C_kJ_per_mol": {"ωB97M-V": -3.0, "PBE0-D3(BJ)": -7.8, "r²SCAN-D4": -11.5, "LC-ωPBE-D3(BJ)": -1.9, "ωB97M-V in C-PCM": -10.4}, "energy_without_thermal_terms_by_ωB97M-V_kJ_per_mol": -56.6, "centre": "Si6", "centre's_charge": 1.92, "centre's_neighbours": [{"atoms": "Si6–O5", "group": "O(B), which leaves", "length_ang": 1.614, "bond_order": 0.76, "charge": -0.93, "hydrogen_bonds_accepted": 0}, {"atoms": "Si6–O7", "group": "OH", "length_ang": 1.64, "bond_order": 0.75, "charge": -0.95, "hydrogen_bonds_accepted": 0, "angle_from_the_leaving_atom": 113}, {"atoms": "Si6–O8", "group": "OH", "length_ang": 1.64, "bond_order": 0.75, "charge": -0.95, "hydrogen_bonds_accepted": 0, "angle_from_the_leaving_atom": 110}, {"atoms": "Si6–O9", "group": "OH", "length_ang": 1.648, "bond_order": 0.73, "charge": -0.95, "hydrogen_bonds_accepted": 0, "angle_from_the_leaving_atom": 111}]}, {"point": "saddle 1", "what": "Between the two ends of its descents, Si6–O11 forms and H14 moves from O11 to O1.", "unstable_mode_per_cm": "656i", "that_mode_mostly_changes": ["O11–H14", "O1–H14"], "free_energy_at_25_C_kJ_per_mol": {"ωB97M-V": 68.1, "PBE0-D3(BJ)": 63.4, "r²SCAN-D4": 53.8, "LC-ωPBE-D3(BJ)": 67.7, "ωB97M-V in C-PCM": 63.9}, "energy_without_thermal_terms_by_ωB97M-V_kJ_per_mol": 6.4, "note": "By ωB97M-V, with the thermal terms, it lies under a neighbouring minimum, and so is no barrier from that side.", "centre": "Si6", "centre's_charge": 1.86, "centre's_neighbours": [{"atoms": "Si6–O5", "group": "O(B), which leaves", "length_ang": 1.649, "bond_order": 0.71, "charge": -0.92, "hydrogen_bonds_accepted": 0}, {"atoms": "Si6–O7", "group": "OH", "length_ang": 1.686, "bond_order": 0.69, "charge": -0.92, "hydrogen_bonds_accepted": 0, "angle_from_the_leaving_atom": 119}, {"atoms": "Si6–O8", "group": "OH", "length_ang": 1.768, "bond_order": 0.56, "charge": -0.91, "hydrogen_bonds_accepted": 1, "angle_from_the_leaving_atom": 94}, {"atoms": "Si6–O9", "group": "OH", "length_ang": 1.693, "bond_order": 0.66, "charge": -0.9, "hydrogen_bonds_accepted": 1, "angle_from_the_leaving_atom": 117}, {"atoms": "Si6–O11", "group": "OH", "length_ang": 1.882, "bond_order": 0.43, "charge": -0.81, "hydrogen_bonds_accepted": 1, "angle_from_the_leaving_atom": 92}], "other_changing_bonds": [{"atoms": "O1–H14", "length_ang": 1.176, "bond_order": 0.44}, {"atoms": "O11–H14", "length_ang": 1.24, "bond_order": 0.39}]}, {"point": "intermediate 1", "what": "an adduct", "molecules": "BSiH₈O₈⁻ + 3 H₂O", "free_energy_at_25_C_kJ_per_mol": {"ωB97M-V": 72.0, "PBE0-D3(BJ)": 69.3, "r²SCAN-D4": 60.5, "LC-ωPBE-D3(BJ)": 73.8, "ωB97M-V in C-PCM": 66.9}, "energy_without_thermal_terms_by_ωB97M-V_kJ_per_mol": 3.2, "centre": "Si6", "centre's_charge": 1.85, "centre's_neighbours": [{"atoms": "Si6–O5", "group": "O(B), which leaves", "length_ang": 1.661, "bond_order": 0.69, "charge": -0.91, "hydrogen_bonds_accepted": 0}, {"atoms": "Si6–O7", "group": "OH", "length_ang": 1.696, "bond_order": 0.69, "charge": -0.93, "hydrogen_bonds_accepted": 0, "angle_from_the_leaving_atom": 118}, {"atoms": "Si6–O8", "group": "OH", "length_ang": 1.79, "bond_order": 0.54, "charge": -0.91, "hydrogen_bonds_accepted": 1, "angle_from_the_leaving_atom": 93}, {"atoms": "Si6–O9", "group": "OH", "length_ang": 1.702, "bond_order": 0.65, "charge": -0.9, "hydrogen_bonds_accepted": 1, "angle_from_the_leaving_atom": 117}, {"atoms": "Si6–O11", "group": "OH", "length_ang": 1.811, "bond_order": 0.5, "charge": -0.89, "hydrogen_bonds_accepted": 1, "angle_from_the_leaving_atom": 94}]}, {"point": "saddle 2", "what": "Between the two ends of its descents, H20 moves from O10 to O5 and H26 moves from O13 to O10.", "unstable_mode_per_cm": "712i", "that_mode_mostly_changes": ["O10–H26", "O13–H26"], "free_energy_at_25_C_kJ_per_mol": {"ωB97M-V": 102.7, "PBE0-D3(BJ)": 94.4, "r²SCAN-D4": 80.4, "LC-ωPBE-D3(BJ)": 99.5, "ωB97M-V in C-PCM": 107.7}, "energy_without_thermal_terms_by_ωB97M-V_kJ_per_mol": 40.7, "centre": "Si6", "centre's_charge": 1.85, "centre's_neighbours": [{"atoms": "Si6–O5", "group": "O(B), which leaves", "length_ang": 1.77, "bond_order": 0.53, "charge": -0.88, "hydrogen_bonds_accepted": 1}, {"atoms": "Si6–O7", "group": "OH", "length_ang": 1.777, "bond_order": 0.57, "charge": -0.97, "hydrogen_bonds_accepted": 0, "angle_from_the_leaving_atom": 176}, {"atoms": "Si6–O8", "group": "OH", "length_ang": 1.694, "bond_order": 0.67, "charge": -0.93, "hydrogen_bonds_accepted": 0, "angle_from_the_leaving_atom": 88}, {"atoms": "Si6–O9", "group": "OH", "length_ang": 1.685, "bond_order": 0.7, "charge": -0.95, "hydrogen_bonds_accepted": 0, "angle_from_the_leaving_atom": 93}, {"atoms": "Si6–O11", "group": "OH", "length_ang": 1.734, "bond_order": 0.59, "charge": -0.86, "hydrogen_bonds_accepted": 2, "angle_from_the_leaving_atom": 89}], "other_changing_bonds": [{"atoms": "O5–H20", "length_ang": 1.412, "bond_order": 0.25}, {"atoms": "O10–H20", "length_ang": 1.076, "bond_order": 0.58}, {"atoms": "O10–H26", "length_ang": 1.253, "bond_order": 0.39}, {"atoms": "O13–H26", "length_ang": 1.173, "bond_order": 0.46}]}, {"point": "intermediate 2", "what": "an adduct", "molecules": "BSiH₈O₈⁻ + 3 H₂O", "free_energy_at_25_C_kJ_per_mol": {"ωB97M-V": 47.1, "PBE0-D3(BJ)": 48.9, "r²SCAN-D4": 41.7, "LC-ωPBE-D3(BJ)": 50.2, "ωB97M-V in C-PCM": 44.2}, "energy_without_thermal_terms_by_ωB97M-V_kJ_per_mol": -21.1, "centre": "Si6", "centre's_charge": 1.87, "centre's_neighbours": [{"atoms": "Si6–O5", "group": "OH(B), which leaves", "length_ang": 1.921, "bond_order": 0.39, "charge": -0.74, "hydrogen_bonds_accepted": 0}, {"atoms": "Si6–O7", "group": "OH", "length_ang": 1.733, "bond_order": 0.61, "charge": -0.96, "hydrogen_bonds_accepted": 0, "angle_from_the_leaving_atom": 176}, {"atoms": "Si6–O8", "group": "OH", "length_ang": 1.676, "bond_order": 0.69, "charge": -0.93, "hydrogen_bonds_accepted": 0, "angle_from_the_leaving_atom": 84}, {"atoms": "Si6–O9", "group": "OH", "length_ang": 1.662, "bond_order": 0.73, "charge": -0.95, "hydrogen_bonds_accepted": 0, "angle_from_the_leaving_atom": 88}, {"atoms": "Si6–O11", "group": "OH", "length_ang": 1.701, "bond_order": 0.63, "charge": -0.87, "hydrogen_bonds_accepted": 2, "angle_from_the_leaving_atom": 86}]}, {"point": "saddle 3", "what": "Between the two ends of its descents, Si6–O5 breaks.", "unstable_mode_per_cm": "125i", "that_mode_mostly_changes": ["O5–Si6"], "free_energy_at_25_C_kJ_per_mol": {"ωB97M-V": 50.0, "PBE0-D3(BJ)": 52.1, "r²SCAN-D4": 45.2, "LC-ωPBE-D3(BJ)": 54.6, "ωB97M-V in C-PCM": 46.9}, "energy_without_thermal_terms_by_ωB97M-V_kJ_per_mol": -14.7, "centre": "Si6", "centre's_charge": 1.89, "centre's_neighbours": [{"atoms": "Si6–O5", "group": "OH(B), which leaves", "length_ang": 2.198, "bond_order": 0.25, "charge": -0.76, "hydrogen_bonds_accepted": 0}, {"atoms": "Si6–O7", "group": "OH", "length_ang": 1.679, "bond_order": 0.66, "charge": -0.87, "hydrogen_bonds_accepted": 2, "angle_from_the_leaving_atom": 82}, {"atoms": "Si6–O8", "group": "OH", "length_ang": 1.644, "bond_order": 0.76, "charge": -0.94, "hydrogen_bonds_accepted": 0, "angle_from_the_leaving_atom": 84}, {"atoms": "Si6–O9", "group": "OH", "length_ang": 1.66, "bond_order": 0.72, "charge": -0.92, "hydrogen_bonds_accepted": 0, "angle_from_the_leaving_atom": 82}, {"atoms": "Si6–O11", "group": "OH", "length_ang": 1.693, "bond_order": 0.65, "charge": -0.95, "hydrogen_bonds_accepted": 0, "angle_from_the_leaving_atom": 176}]}, {"point": "the products' complex", "molecules": "BH₄O₄⁻ + SiH₄O₄ + 3 H₂O", "free_energy_at_25_C_kJ_per_mol": {"ωB97M-V": 4.6, "PBE0-D3(BJ)": -1.4, "r²SCAN-D4": -6.8, "LC-ωPBE-D3(BJ)": 7.3, "ωB97M-V in C-PCM": -5.9}, "energy_without_thermal_terms_by_ωB97M-V_kJ_per_mol": -51.7, "centre": "Si6", "centre's_charge": 1.93, "centre's_neighbours": [{"atoms": "Si6–O5", "group": "OH(B), which leaves", "length_ang": 3.582, "bond_order": 0, "charge": -0.77, "hydrogen_bonds_accepted": 1}, {"atoms": "Si6–O7", "group": "OH", "length_ang": 1.643, "bond_order": 0.73, "charge": -0.92, "hydrogen_bonds_accepted": 0}, {"atoms": "Si6–O8", "group": "OH", "length_ang": 1.637, "bond_order": 0.75, "charge": -0.95, "hydrogen_bonds_accepted": 0}, {"atoms": "Si6–O9", "group": "OH", "length_ang": 1.636, "bond_order": 0.76, "charge": -0.96, "hydrogen_bonds_accepted": 0}, {"atoms": "Si6–O11", "group": "OH", "length_ang": 1.633, "bond_order": 0.76, "charge": -0.96, "hydrogen_bonds_accepted": 0}]}], "barrier": {"at_25_C_kJ_per_mol": {"ωB97M-V": 105.7, "PBE0-D3(BJ)": 102.2, "r²SCAN-D4": 91.9, "LC-ωPBE-D3(BJ)": 101.4, "ωB97M-V in C-PCM": 118.1}, "range_over_the_methods_kJ_per_mol": 26.2, "that_range_as_percent_of_ωB97M-V's_barrier": 25, "by_ωB97M-V_it_runs": "from the reactants' complex to saddle 2", "its_parts_by_ωB97M-V_kJ_per_mol": {"energy_in_a_vacuum": 99.3, "the_continuum": -2.0, "zero_point_energy": -3.0, "thermal_enthalpy": -9.2, "minus_T_times_entropy": 20.5}, "the_same_rise_by_the_structures'_B3LYP-D4_kJ_per_mol": 119.2}, "rates": [{"celsius": 25, "barrier_by_ωB97M-V_kJ_per_mol": 105.7, "log10_of_the_rate_per_second_in_pure_water": {"ωB97M-V": -5.7, "PBE0-D3(BJ)": -5.1, "r²SCAN-D4": -3.3, "LC-ωPBE-D3(BJ)": -5.0, "ωB97M-V in C-PCM": -7.9}}, {"celsius": 80, "barrier_by_ωB97M-V_kJ_per_mol": 114.6, "log10_of_the_rate_per_second_in_pure_water": {"ωB97M-V": -4.1, "PBE0-D3(BJ)": -2.9, "r²SCAN-D4": -1.2, "LC-ωPBE-D3(BJ)": -3.6, "ωB97M-V in C-PCM": -5.1}}, {"celsius": 160, "barrier_by_ωB97M-V_kJ_per_mol": 132.1, "log10_of_the_rate_per_second_in_pure_water": {"ωB97M-V": -3.0, "PBE0-D3(BJ)": -2.0, "r²SCAN-D4": -0.3, "LC-ωPBE-D3(BJ)": -2.6, "ωB97M-V in C-PCM": -3.6}}], "another_path": {"mechanism": "associative: the centre takes a new group, and the bond breaks afterwards", "points": ["the reactants' complex", {"point": "saddle 4", "what": "Between the two ends of its descents, Si6–O12 forms, H21 moves from O11 to O5, H24 moves from O12 to O13 and H26 moves from O13 to O11.", "unstable_mode_per_cm": "710i", "that_mode_mostly_changes": ["O13–H26", "O11–H26"], "free_energy_at_25_C_kJ_per_mol": {"ωB97M-V": 110.9, "PBE0-D3(BJ)": 104.2, "r²SCAN-D4": 90.8, "LC-ωPBE-D3(BJ)": 107.7, "ωB97M-V in C-PCM": 116.4}, "energy_without_thermal_terms_by_ωB97M-V_kJ_per_mol": 58.0, "centre": "Si6", "centre's_charge": 1.85, "centre's_neighbours": [{"atoms": "Si6–O5", "group": "O(B), which leaves", "length_ang": 1.7, "bond_order": 0.61, "charge": -0.88, "hydrogen_bonds_accepted": 1}, {"atoms": "Si6–O7", "group": "OH", "length_ang": 1.694, "bond_order": 0.68, "charge": -0.93, "hydrogen_bonds_accepted": 0, "angle_from_the_leaving_atom": 118}, {"atoms": "Si6–O8", "group": "OH", "length_ang": 1.768, "bond_order": 0.59, "charge": -0.99, "hydrogen_bonds_accepted": 0, "angle_from_the_leaving_atom": 94}, {"atoms": "Si6–O9", "group": "OH", "length_ang": 1.7, "bond_order": 0.68, "charge": -0.93, "hydrogen_bonds_accepted": 0, "angle_from_the_leaving_atom": 119}, {"atoms": "Si6–O12", "group": "OH", "length_ang": 1.809, "bond_order": 0.5, "charge": -0.88, "hydrogen_bonds_accepted": 1, "angle_from_the_leaving_atom": 91}], "other_changing_bonds": [{"atoms": "O5–H21", "length_ang": 1.442, "bond_order": 0.22}, {"atoms": "O11–H21", "length_ang": 1.062, "bond_order": 0.6}, {"atoms": "O11–H26", "length_ang": 1.162, "bond_order": 0.47}, {"atoms": "O12–H24", "length_ang": 1.423, "bond_order": 0.26}, {"atoms": "O13–H24", "length_ang": 1.069, "bond_order": 0.59}, {"atoms": "O13–H26", "length_ang": 1.263, "bond_order": 0.38}]}, "intermediate 2", "saddle 3", "the products' complex"], "barrier_at_25_C_kJ_per_mol": {"ωB97M-V": 113.9, "PBE0-D3(BJ)": 111.9, "r²SCAN-D4": 102.3, "LC-ωPBE-D3(BJ)": 109.6, "ωB97M-V in C-PCM": 126.8}}, "net_reaction": {"about": "That bond's reaction with the neutral reagent, between separate molecules in the continuum with no explicit water, each at 1 mol/L but for water, which is pure. Against eight measured equilibria, ωB97M-V's net reactions are 28 kJ/mol (109%) too favourable for the four in which HF replaces a borate's OH, and 6 (47%) off on average for the rest.", "smiles": "O + O[B-](O)(O)O[Si](O)(O)O >> O[B-](O)(O)O + O[Si](O)(O)O", "free_energy_at_25_C_kJ_per_mol": {"ωB97M-V": 11.2, "PBE0-D3(BJ)": 10.7, "r²SCAN-D4": 12.0, "LC-ωPBE-D3(BJ)": 10.7, "CCSD(T)": 11.0, "ωB97M-V in C-PCM": 19.7}, "energy_without_thermal_terms_by_ωB97M-V_kJ_per_mol": 32.0}, "other_saddles_or_held_points": {"about": "These are the structures' own B3LYP-D4 energies, with no thermal terms, above the reactants' complex. None is on the paths above.", "list": [{"between": ["the products' complex", "intermediate 1"], "is_a_saddle": true, "energy_kJ_per_mol": 114.0, "changing_bonds_ang": ["O–H 1.55", "O–H 1.42", "O–H 1.08", "O–H 1.23", "O–H 1.20", "O–H 1.03"]}, {"between": ["intermediate 2", "an adduct"], "is_a_saddle": true, "energy_kJ_per_mol": 124.0, "changing_bonds_ang": ["O–H 1.52", "O–H 1.23", "O–H 1.19", "O–H 1.03"]}]}, "starts_in_the_search": 9097, "series": ["Si(OH)₃ bound to a glass's dopant through O, in which what changes is the group that leaves", "Si(OH)₃–OB(OH)₃⁻ with each etchant"], "structures_ang": {"the separate cluster": ["O 0.660 1.248 1.490", "B -0.306 0.171 1.247", "O -1.545 0.783 0.691", "O -0.539 -0.553 2.501", "O 0.184 -0.794 0.209", "Si 0.475 -0.448 -1.340", "O -0.612 0.690 -1.827", "O 0.408 -1.780 -2.300", "O 2.016 0.052 -1.638", "H 1.458 0.896 1.908", "H -1.823 1.538 1.226", "H -1.114 -1.315 2.348", "H -1.157 0.959 -1.045", "H -0.431 -2.262 -2.340", "H 2.328 0.815 -1.130"], "the reactants' complex": ["O 1.807 0.402 -0.357", "B 0.937 -0.662 -0.969", "O 1.243 -0.877 -2.379", "O 1.185 -1.965 -0.314", "O -0.440 -0.174 -0.792", "Si -1.670 -0.461 0.211", "O -2.545 -1.789 -0.193", "O -2.756 0.765 0.118", "O -1.127 -0.669 1.752", "O 0.825 2.898 -0.739", "O 1.184 0.688 2.249", "O -1.511 3.121 0.649", "O -0.758 -3.775 -0.774", "H 2.740 0.251 -0.564", "H 0.962 -0.114 -2.901", "H 1.205 -1.867 0.648", "H -2.001 -2.585 -0.420", "H -2.371 1.658 0.316", "H -0.304 -0.178 2.005", "H -1.292 3.164 1.592", "H 1.801 0.180 2.798", "H 0.019 -3.161 -0.657", "H 1.509 3.518 -0.449", "H 1.523 0.593 1.319", "H -0.636 3.054 0.184", "H -0.755 -4.011 -1.714", "H 1.224 1.996 -0.617"], "saddle 1": ["O 0.862 0.919 1.922", "B 1.685 0.421 0.684", "O 2.825 1.319 0.556", "O 2.140 -0.941 0.936", "O 0.811 0.415 -0.471", "Si -0.603 1.145 -0.907", "O -0.545 2.542 -1.850", "O -0.883 0.081 -2.290", "O -2.027 0.584 -0.182", "O -1.305 -0.776 2.214", "O -0.525 2.315 0.565", "O -1.121 -2.526 -1.578", "O 0.091 -2.765 0.910", "H 0.175 1.713 1.392", "H 2.544 2.202 0.280", "H 2.752 -0.981 1.684", "H -0.659 2.371 -2.795", "H -0.145 0.060 -2.916", "H -2.457 -0.113 -0.696", "H -1.690 -0.298 1.448", "H 0.199 0.235 2.192", "H 0.873 -2.160 0.894", "H -0.088 3.151 0.346", "H -1.021 -1.581 -1.874", "H -0.699 -3.054 -2.271", "H -0.888 -1.573 1.802", "H -0.300 -2.704 0.007"], "intermediate 1": ["O 0.817 0.738 2.017", "B 1.712 0.376 0.702", "O 2.806 1.321 0.721", "O 2.180 -0.982 0.887", "O 0.845 0.454 -0.431", "Si -0.563 1.239 -0.831", "O -0.456 2.646 -1.772", "O -0.818 0.219 -2.279", "O -2.001 0.598 -0.183", "O -1.268 -0.941 2.078", "O -0.536 2.314 0.627", "O -0.934 -2.428 -1.816", "O 0.154 -2.841 0.701", "H 0.247 1.519 1.651", "H 2.522 2.192 0.413", "H 2.836 -1.051 1.595", "H -0.527 2.481 -2.722", "H -0.080 0.253 -2.903", "H -2.394 -0.075 -0.757", "H -1.664 -0.422 1.342", "H 0.125 0.029 2.175", "H -0.218 -2.716 -0.205", "H -0.073 3.146 0.456", "H -0.919 -1.445 -1.990", "H -1.871 -2.674 -1.843", "H -0.853 -1.717 1.624", "H 0.932 -2.235 0.742"], "saddle 2": ["O 1.695 -2.366 0.165", "B 1.357 -0.975 -0.251", "O 1.785 -0.069 0.854", "O 2.123 -0.684 -1.469", "O -0.097 -0.841 -0.497", "Si -1.410 -1.015 0.677", "O -2.795 -1.128 1.785", "O -2.493 -0.984 -0.625", "O -0.742 -2.403 1.359", "O -0.540 0.965 -2.137", "O -0.939 0.503 1.371", "O 2.307 2.414 0.046", "O -0.317 2.477 -0.267", "H 1.619 -2.962 -0.593", "H 0.997 0.208 1.354", "H 1.942 0.210 -1.789", "H -2.562 -1.540 2.628", "H -3.407 -1.070 -0.320", "H 0.154 -2.591 0.995", "H -0.380 0.113 -1.498", "H -1.455 0.914 -2.454", "H -0.573 1.803 0.441", "H -1.500 0.748 2.122", "H 2.233 1.450 0.316", "H 0.681 2.577 -0.171", "H -0.458 1.836 -1.239", "H 2.775 2.409 -0.803"], "intermediate 2": ["O 1.607 -2.372 -0.347", "B 1.455 -0.910 -0.382", "O 1.689 -0.283 0.927", "O 2.338 -0.348 -1.386", "O -0.007 -0.698 -0.795", "Si -1.590 -1.207 0.167", "O -3.082 -1.615 0.949", "O -2.386 -0.592 -1.174", "O -0.971 -2.746 0.278", "O -0.239 1.742 -1.990", "O -1.078 -0.095 1.349", "O 2.278 2.348 0.930", "O -0.493 2.544 0.605", "H 2.275 -2.630 0.303", "H 0.841 -0.229 1.407", "H 2.352 0.619 -1.342", "H -2.991 -2.280 1.645", "H -3.347 -0.670 -1.093", "H -0.016 -2.811 0.037", "H -0.115 0.153 -1.293", "H -1.073 1.832 -2.474", "H -0.728 1.636 0.903", "H -1.668 -0.073 2.117", "H 2.147 1.361 0.902", "H 2.728 2.564 0.100", "H -0.404 2.161 -1.106", "H 0.479 2.598 0.760"], "saddle 3": ["O 2.174 -1.864 -0.292", "B 1.672 -0.474 -0.356", "O 1.636 0.167 0.979", "O 2.517 0.308 -1.251", "O 0.277 -0.625 -0.888", "Si -1.320 -1.706 0.168", "O -1.152 -0.415 1.228", "O -0.208 -2.913 0.270", "O -2.124 -1.472 -1.265", "O -0.716 1.726 -1.999", "O -2.600 -2.424 1.011", "O 1.454 2.848 0.962", "O -1.252 2.321 0.604", "H 2.869 -1.947 0.374", "H 0.774 -0.026 1.388", "H 2.318 1.251 -1.183", "H -1.708 -0.508 2.018", "H 0.725 -2.665 0.038", "H -1.577 -1.179 -2.007", "H -0.045 0.216 -1.285", "H -1.531 1.537 -2.488", "H -1.247 1.368 0.843", "H -2.958 -3.232 0.620", "H 1.605 1.862 0.993", "H 1.765 3.181 1.817", "H -1.014 2.043 -1.109", "H -0.335 2.620 0.810"], "the products' complex": ["O 1.576 -1.769 0.123", "B 1.314 -0.428 -0.458", "O 1.056 0.589 0.585", "O 2.477 0.055 -1.241", "O 0.106 -0.600 -1.272", "Si -1.822 -1.817 1.491", "O -2.902 -2.882 2.123", "O -2.300 -0.398 2.152", "O -0.313 -2.252 1.947", "O -0.887 1.999 -1.970", "O -1.932 -1.797 -0.139", "O -1.276 1.776 0.855", "O 1.839 2.492 -2.256", "H 2.445 -1.791 0.547", "H 1.861 0.853 1.051", "H 2.707 -0.576 -1.938", "H -2.721 -3.825 2.006", "H -1.980 0.432 1.716", "H 0.426 -2.098 1.289", "H -0.231 0.260 -1.596", "H -1.112 2.091 -1.021", "H 2.214 3.152 -1.654", "H -1.163 -1.353 -0.618", "H -0.348 1.400 0.810", "H -1.212 2.574 1.401", "H 0.049 2.299 -2.043", "H 2.128 1.614 -1.888"], "saddle 4": ["O -2.013 0.046 -2.157", "B -1.168 0.811 -1.215", "O -2.029 1.323 -0.123", "O -0.515 1.887 -1.969", "O -0.133 -0.041 -0.564", "Si -0.303 -1.423 0.410", "O 0.888 -2.624 0.307", "O -1.295 -2.274 -0.781", "O -1.546 -1.472 1.568", "O -0.523 1.848 2.064", "O 2.232 0.585 -1.084", "O 0.745 -0.684 1.686", "O 3.087 -0.148 1.050", "H -1.550 -0.075 -2.998", "H -2.635 1.999 -0.456", "H 0.034 2.429 -1.386", "H 0.663 -3.262 -0.384", "H -1.709 -1.625 -1.384", "H -2.348 -1.850 1.181", "H -1.115 1.882 2.829", "H 1.210 0.361 -0.905", "H 2.301 1.550 -1.178", "H -1.122 1.705 1.282", "H 2.114 -0.433 1.388", "H 0.368 0.181 1.951", "H 2.749 0.263 -0.094", "H 3.609 -0.961 0.962"]}, "run_times": ["search by a learned potential (OrbMol-v2) plus a model of solvation (27 atoms): 797 s on 32 vCPUs (AMD EPYC).", "convergence of saddles, with the descents to their ends, by B3LYP-D4 in C-PCM water, in PySCF, 8 runs (27 atoms): 165 to 1,276 s each on 8 vCPUs (AMD EPYC, Intel Xeon).", "relaxation of the lowest candidates by B3LYP-D4 in C-PCM water, in PySCF, 4 runs (27 atoms): 330 to 370 s each on 8 vCPUs (AMD EPYC, Intel Xeon).", "vibrations by B3LYP-D4 in C-PCM water, in PySCF, 9 runs (15 to 27 atoms): 179 to 1,105 s each on 16 vCPUs (AMD EPYC, Intel Xeon).", "search by a learned potential (OrbMol-v2) plus a model of solvation, 2 runs (12 to 15 atoms): 170 to 287 s each on 16 vCPUs (AMD EPYC).", "relaxation of the lowest candidates by B3LYP-D4 in C-PCM water, in PySCF, 5 runs (3 to 15 atoms): 17 to 198 s each on 4 vCPUs (AMD EPYC, Intel Xeon).", "vibrations by B3LYP-D4 in C-PCM water, in PySCF, 4 runs (3 to 12 atoms): 7 to 235 s each on 4 vCPUs (AMD EPYC, Intel Xeon).", "search by a learned potential (OrbMol-v2) plus a model of solvation, 3 runs (3 to 9 atoms): 10 to 208 s each on 4 vCPUs (AMD EPYC).", "def2-TZVPD single points in PySCF, in four functionals in SMD water, and in ωB97M-V also in C-PCM and a vacuum, 8 runs (27 atoms): 457 to 656 s each on 8 vCPUs (AMD EPYC, Intel Xeon).", "def2-TZVPD single points in PySCF, in four functionals in SMD water, and in ωB97M-V also in C-PCM and a vacuum, 5 runs (3 to 15 atoms): 18 to 300 s each on 4 vCPUs (AMD EPYC, Intel Xeon)."]}